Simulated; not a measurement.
{"formula": "ZrCoBi", "space_group": "F-43m", "property": "large polarons", "method": {"name": "r²SCAN, by Fröhlich's model and Feynman's solution of it, from the band masses, the Born charges and the vibrations at Γ", "program": "dft", "known_error": "In our tests on six simple semiconductors and halides, the electrons' coupling lay within 20% of the value that follows from measurements in five (listed by Devreese, arXiv:cond-mat/0004497) and was half of it in CuCl (whose measured phonon we took from memory), and holes, edges of d or f bands and compounds of Pb, Bi or Po weren't tested."}, "notes": ["Spin–orbit coupling is left out. Where the edge is made of the p, d or f levels of Bi, it can change a mass severalfold, and the other values change with the mass.", "Masses are in electron masses, at the polar phonons' energy from each band edge, and α is the Fröhlich coupling. The model leaves out short-range forces, which can trap a carrier whatever its α."], "caution": "Some of these results are doubtful; see the notes after them.", "values": {"electron_frohlich_coupling": 0.478, "electron_polaron_binding_meV": 16, "electron_polaron_mass_m_e": 1.7, "hole_frohlich_coupling": 0.416, "hole_polaron_binding_meV": 14, "hole_polaron_mass_m_e": 1.4, "mean_longitudinal_polar_phonon_meV": 33}, "structure": {"cell": {"a": 6.184}, "sites": [["Zr", "4a", 0, 0, 0], ["Co", "4c", 0.25, 0.25, 0.25], ["Bi", "4b", 0.5, 0.5, 0.5]], "relaxed_in": "r²SCAN", "starting_structure": "a calculated one from the Materials Project"}, "ground_state": {"method": "r²SCAN", "program": "dft", "energy_above_hull_meV_per_atom": 0, "magnetic_order": "none"}, "notes_on_the_results": {"notes": ["ε∞ is 18.64 and ε₀ is 28.2, and 1/ε∞ − 1/ε₀, as a mean over directions, is 0.0182. The longitudinal polar modes that screen most lie at about 33 meV.", "Electrons, at X: the conductivity mass is 1.5, and α uses ⟨√m⟩² = 1.7. Summed over the polar modes, α is 0.48, and with a mean phonon of 33 meV the length √(ħ/2mω) is 8.3 Å. The polaron is bound by 15.9 meV, and its mass is 1.7. With the band's anisotropy, the coupling is taken to add to the polaron's mass as α = 0.53 would in a round band. By direction and band, the masses run from about 1.1 to 4.5 or more, so one mass stands for them only roughly.", "Holes, at L: the conductivity mass is 1.3, and α uses ⟨√m⟩² = 1.3, over 2 bands. Summed over the polar modes, α is 0.42, and with a mean phonon of 33 meV the length √(ħ/2mω) is 9.5 Å. The polaron is bound by 13.8 meV, and its mass is 1.4. By direction and band, the masses run from about 0.75 to 2.4 or more, so one mass stands for them only roughly. Another valley, 0.07 eV further from the gap, is left out.", "With so narrow a calculated gap, ε∞ and a light band's mass can be far off, and the polarons' values with them.", "The remaining notes are on the crystal's structure and ground state.", "Spin–orbit coupling narrows the gap in r²SCAN little, if at all. In our tests on such compounds of Pb, Bi or Po, that gap was typically 20 to 30% narrower than HSE06's, which may itself be too wide."]}, "run_times": {"this_property": ["r²SCAN DFPT Γ-point phonons, permittivity and Born charges with their ground state (3 atoms, 6×6×6 k-mesh, 6×6×6 k-mesh for the field's response in a reduced basis): 47 s on 4 vCPUs (AMD EPYC).", "r²SCAN single point with band energies, 4 runs (3 atoms, 6×6×6 k-mesh): from 2 s (bands at 2 k-points) to 4 s (bands at 35 k-points) on 4 vCPUs (AMD EPYC), summing to 12 s.", "Together these used 3.9 vCPU-minutes."]}}